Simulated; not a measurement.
{"formula": "Ba4Zr3TiO12", "space_group": "P4/mmm", "property": "infrared spectrum", "method": {"name": "r²SCAN, from the harmonic vibrations at Γ and the Born charges", "program": "dft", "known_error": "In our tests of r²SCAN on 200 measured infrared and Raman lines of 41 crystals, half of the frequencies were within 1.6% and nine in ten within 7%, soft ones worst, but no intensity was compared with a measurement."}, "notes": ["By symmetry, the optical modes are 6A1g + B1g + 7Eg, seen in Raman spectra alone; 9A2u + 12Eu, seen in infrared spectra alone; and 3B2u, seen in neither.", "The lines are at their harmonic, transverse frequencies, and a negative one is imaginary. Stability away from Γ wasn't calculated. Intensities are areas, averaged over directions and for a mole of the formula as it's written. A relative one has the largest as 100, and is null where symmetry forbids the line. Brackets give the direction of the field that is absorbed. Only the main shares of the kinetic energy are given. A line with no motion named may still stretch bonds.", "The remaining notes are on the crystal's structure and ground state.", "The gap in r²SCAN is typically 20 to 30% too narrow, by our tests."], "caution": "Some of these results are doubtful; see the notes after them.", "values": {"infrared_active_lines": 21, "strongest_line_cm-1": null, "as_calculated_for_the_unstable_structure": {"strongest_line_cm-1": null, "its_intensity_km_per_mol": null, "total_intensity_km_per_mol": 30638, "highest_polar_longitudinal_frequency_cm-1": 730, "lines": [{"frequency_cm-1": -324, "symmetry": "Eu (⊥ c)", "relative_intensity": 100, "raman_active": false, "kinetic_energy": "O 52%, Ti 48%", "motion": "stretches Ti–O"}, {"frequency_cm-1": 66, "symmetry": "Eg", "relative_intensity": null, "raman_active": true, "kinetic_energy": "Ba 72%, Zr 22%"}, {"frequency_cm-1": 67, "symmetry": "Eu (⊥ c)", "relative_intensity": 0, "raman_active": false, "kinetic_energy": "Ba 77%"}, {"frequency_cm-1": 89, "symmetry": "Eg", "relative_intensity": null, "raman_active": true, "kinetic_energy": "Ba 99%"}, {"frequency_cm-1": 104, "symmetry": "A2u (∥ c)", "relative_intensity": 15, "raman_active": false, "kinetic_energy": "Ba 80%, O 18%"}, {"frequency_cm-1": 112, "symmetry": "A2u (∥ c)", "relative_intensity": 37, "raman_active": false, "kinetic_energy": "O 50%, Ba 44%"}, {"frequency_cm-1": 112, "symmetry": "A1g", "relative_intensity": null, "raman_active": true, "kinetic_energy": "Ba 87%"}, {"frequency_cm-1": 118, "symmetry": "Eu (⊥ c)", "relative_intensity": 24, "raman_active": false, "kinetic_energy": "Ba 39%, O 37%, Zr 23%"}, {"frequency_cm-1": 126, "symmetry": "Eg", "relative_intensity": null, "raman_active": true, "kinetic_energy": "Zr 40%, O 32%, Ba 27%"}, {"frequency_cm-1": 127, "symmetry": "Eu (⊥ c)", "relative_intensity": 2, "raman_active": false, "kinetic_energy": "Zr 56%, O 29%, Ba 16%"}, {"frequency_cm-1": 140, "symmetry": "A1g", "relative_intensity": null, "raman_active": true, "kinetic_energy": "Ba 99%"}, {"frequency_cm-1": 157, "symmetry": "Eu (⊥ c)", "relative_intensity": 13, "raman_active": false, "kinetic_energy": "O 47%, Ti 32%"}, {"frequency_cm-1": 170, "symmetry": "A2u (∥ c)", "relative_intensity": 58, "raman_active": false, "kinetic_energy": "Zr 59%, O 22%"}, {"frequency_cm-1": 182, "symmetry": "A1g", "relative_intensity": null, "raman_active": true, "kinetic_energy": "Zr 65%, O 22%"}, {"frequency_cm-1": 188, "symmetry": "B2u", "relative_intensity": null, "raman_active": false, "kinetic_energy": "O 100%"}, {"frequency_cm-1": 197, "symmetry": "A2u (∥ c)", "relative_intensity": 0, "raman_active": false, "kinetic_energy": "Zr 55%, O 29%"}, {"frequency_cm-1": 200, "symmetry": "Eu (⊥ c)", "relative_intensity": 44, "raman_active": false, "kinetic_energy": "O 71%, Zr 26%"}, {"frequency_cm-1": 204, "symmetry": "B1g", "relative_intensity": null, "raman_active": true, "kinetic_energy": "O 100%"}, {"frequency_cm-1": 205, "symmetry": "Eg", "relative_intensity": null, "raman_active": true, "kinetic_energy": "O 69%, Zr 30%"}, {"frequency_cm-1": 207, "symmetry": "Eu (⊥ c)", "relative_intensity": 5, "raman_active": false, "kinetic_energy": "O 73%, Zr 26%"}, {"frequency_cm-1": 215, "symmetry": "B2u", "relative_intensity": null, "raman_active": false, "kinetic_energy": "O 100%"}, {"frequency_cm-1": 229, "symmetry": "Eu (⊥ c)", "relative_intensity": 40, "raman_active": false, "kinetic_energy": "O 81%, Zr 18%"}, {"frequency_cm-1": 250, "symmetry": "A2u (∥ c)", "relative_intensity": 0, "raman_active": false, "kinetic_energy": "O 47%, Ti 36%"}, {"frequency_cm-1": 254, "symmetry": "Eg", "relative_intensity": null, "raman_active": true, "kinetic_energy": "O 95%"}, {"frequency_cm-1": 264, "symmetry": "Eu (⊥ c)", "relative_intensity": 0, "raman_active": false, "kinetic_energy": "O 99%"}, {"frequency_cm-1": 292, "symmetry": "Eg", "relative_intensity": null, "raman_active": true, "kinetic_energy": "O 100%"}, {"frequency_cm-1": 320, "symmetry": "B2u", "relative_intensity": null, "raman_active": false, "kinetic_energy": "O 100%"}, {"frequency_cm-1": 403, "symmetry": "A1g", "relative_intensity": null, "raman_active": true, "kinetic_energy": "O 77%, Zr 23%"}, {"frequency_cm-1": 418, "symmetry": "A2u (∥ c)", "relative_intensity": 0, "raman_active": false, "kinetic_energy": "O 70%, Zr 30%"}, {"frequency_cm-1": 421, "symmetry": "Eu (⊥ c)", "relative_intensity": 1, "raman_active": false, "kinetic_energy": "O 89%"}, {"frequency_cm-1": 480, "symmetry": "A2u (∥ c)", "relative_intensity": 25, "raman_active": false, "kinetic_energy": "O 97%"}, {"frequency_cm-1": 505, "symmetry": "A2u (∥ c)", "relative_intensity": 18, "raman_active": false, "kinetic_energy": "O 66%, Ti 30%"}, {"frequency_cm-1": 510, "symmetry": "Eu (⊥ c)", "relative_intensity": 15, "raman_active": false, "kinetic_energy": "O 98%"}, {"frequency_cm-1": 513, "symmetry": "Eg", "relative_intensity": null, "raman_active": true, "kinetic_energy": "O 98%"}, {"frequency_cm-1": 520, "symmetry": "Eu (⊥ c)", "relative_intensity": 65, "raman_active": false, "kinetic_energy": "O 98%"}, {"frequency_cm-1": 699, "symmetry": "A1g", "relative_intensity": null, "raman_active": true, "kinetic_energy": "O 94%"}, {"frequency_cm-1": 711, "symmetry": "A1g", "relative_intensity": null, "raman_active": true, "kinetic_energy": "O 99%"}, {"frequency_cm-1": 720, "symmetry": "A2u (∥ c)", "relative_intensity": 0, "raman_active": false, "kinetic_energy": "O 85%", "motion": "stretches Ti–O"}]}}, "structure": {"cell": {"a": 4.165, "c": 16.566}, "sites": [["Ba", "2g", 0, 0, 0.1278], ["Ba", "2g", 0, 0, 0.3831], ["Zr", "1c", 0.5, 0.5, 0], ["Zr", "2h", 0.5, 0.5, 0.2546], ["Ti", "1d", 0.5, 0.5, 0.5], ["O", "2e", 0, 0.5, 0.5], ["O", "2f", 0, 0.5, 0], ["O", "2h", 0.5, 0.5, 0.1276], ["O", "2h", 0.5, 0.5, 0.3836], ["O", "4i", 0, 0.5, 0.2544]], "relaxed_in": "r²SCAN", "starting_structure": "a calculated one from the Materials Project"}, "ground_state": {"method": "r²SCAN", "program": "dft", "energy_above_hull_meV_per_atom": 12, "magnetic_order": "none"}, "notes_on_the_results": {"notes": ["The mode at 324i cm⁻¹ would give the strongest line if its frequency were real. No line or strength counts as a value, since the structure is unstable.", "The Born charges, as means over directions and each element's atoms, are 2.71 for Ba, 6.19 for Zr, 6.47 for Ti and −2.99 for O.", "An imaginary frequency means that in r²SCAN the crystal would distort along that vibration. Moving the atoms along the vibration at 324i cm⁻¹ would lower the space group to Amm2 or Pmm2, or further, depending on how its components are combined."]}, "run_times": {"this_property": ["r²SCAN DFPT Γ-point phonons, permittivity and Born charges with their ground state (20 atoms, 50 k-points, 50-point k-mesh for the density and further k-points of its own for the field's response): 34 s on 16 vCPUs (AMD EPYC)."]}}